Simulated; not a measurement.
{"formula": "Pa9O2N14", "space_group": "P-3", "property": "orbital make-up of the electronic states", "method": {"name": "r²SCAN, with Löwdin's projections of the states", "program": "our DFT code", "known_error": "In our tests on 61 crystals, our DFT code and VASP agreed within 0.05 eV on a centre and 1 point on a share nine times in ten, but another choice of orbitals often changes a share by 10 to 60% of itself, and typically moves a centre by 0.1 eV, or by 0.3 for an early metal's d and 0.7 for a metal's p."}, "notes": ["Our DFT code projects the states on free atoms' orbitals, made orthogonal by Löwdin's method, and our own script averages over energy, so counts and shares are approximate.", "A shell's centre is the mean energy of the middle 80% of its filled states, over all its element's atoms, and its marks are the means around their 10% and 90% points. Its count includes its share of the bonds, so a formally empty shell has one too.", "What a shell has below the lowest energy that is counted, as in the 2s bands of N, O and F, is left out, so its count can be short.", "Energies are from the Fermi level, and states are counted down to −12 eV. A shell may have gaps between its marks, so its centre is a mean and needn't be a level. Weight in a distant band can pull a mark far out, and the centre too.", "In reality the 5f states of Pa are much changed by spin–orbit coupling and by correlation, which are left out, so their figures are only a rough guide.", "Densities of states are of both spins, and are converged to about 5%, except beside narrow peaks and in dips. Those at the Fermi level are averaged over about 0.1 eV, so beside a steep edge they take in its tail.", "The rest of the states lies in shells that aren't named, such as most elements' outer s, or in no orbital, as between the atoms. Most metals' empty p shells aren't projected on, so their neighbours' counts and shares take in part of that weight.", "The d shell of Pa is wide enough to take in part of the neighbours' states, so its weight in the filled states and at the Fermi level can be too high.", "The remaining notes are on the crystal's structure and ground state.", "Few compounds of Pa have been made, so a missing competing phase is likelier than usual."], "values": {"filled_shells": {"Pa 6d": {"electrons_per_atom": 1.9, "centre_eV": -3.06, "lower_mark_eV": -7.9, "upper_mark_eV": -1.2}, "Pa 5f": {"electrons_per_atom": 1.6, "centre_eV": -1.38, "lower_mark_eV": -4.1, "upper_mark_eV": -0.3}, "O 2p": {"electrons_per_atom": 4.5, "centre_eV": -4.32, "lower_mark_eV": -4.9, "upper_mark_eV": -1.9}, "N 2p": {"electrons_per_atom": 3.7, "centre_eV": -1.83, "lower_mark_eV": -3.5, "upper_mark_eV": -0.4}}, "states_at_the_fermi_level_per_eV_per_atom": 0.46, "mean_states_per_eV_per_atom_in_ranges_from_the_fermi_level": {"−1.5 to 0 eV": 0.97, "−0.3 to 0 eV": 0.79, "0 to 0.3 eV": 0.14, "0 to 1.5 eV": 0.027}, "shares_at_the_fermi_level_percent": {"N 2p": 67, "Pa 5f": 23, "Pa 6d": 5, "O 2p": 1, "the rest": 4}, "states_at_the_fermi_level_per_eV_per_atom_of_its_element": {"Pa 6d": 0.061, "Pa 5f": 0.3, "O 2p": 0.072, "N 2p": 0.55}}, "structure": {"cell": {"a": 6.649, "c": 9.365}, "sites": [["Pa", "1a", 0, 0, 0], ["Pa", "2d", "1/3", "2/3", 0.0122], ["Pa", "6g", 0.0208, 0.3293, 0.3403], ["O", "2d", "1/3", "2/3", 0.2578], ["N", "2c", 0, 0, 0.254], ["N", "6g", 0.0262, 0.6692, 0.9043], ["N", "6g", 0.0357, 0.3613, 0.5918]], "relaxed_in": "r²SCAN", "starting_structure": "a calculated one from the Alexandria database"}, "ground_state": {"method": "r²SCAN", "program": "our DFT code", "energy_above_hull_meV_per_atom": 19, "magnetic_order": "none"}, "notes_on_the_results": {"notes": ["Within 1.5 eV of the Fermi level the density of states, per eV and atom and averaged over about 0.1 eV, is highest (1.23) at −1.10 eV. Within 1.5 eV of the Fermi level it is lowest (0.000) at +1.05 eV.", "The remaining notes are on the crystal's structure and ground state.", "The ground state's Fermi level lies about 0.2 eV below a gap of about 1.7 eV, with 1 hole between them for every 25 atoms. A functional without exact exchange, or a high symmetry, can spread out a carrier that the real crystal traps. DFT can miss strong correlation in the 5f bands of protactinium, so the real states at the Fermi level may be quite different."]}, "run_times": {"this_property": ["Our DFT code, r²SCAN single point with density of states (25 atoms, 144 k-points, 1,008-point k-mesh for the density of states): 99 s on 16 vCPUs (Intel Xeon)."]}}